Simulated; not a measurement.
{"formula": "Tb3Fe5O12", "space_group": "Ia-3d", "property": "relaxed structure and ground state", "method": {"name": "r²SCAN", "program": "our DFT code", "in_general": "The crystal is relaxed with density functional theory in our DFT code, a plane-wave PAW code, using r²SCAN, a meta-GGA functional, with spin. DFT starts from a learned potential's guess (PET-MAD or PET-OMat) where that lies near the starting structure, and from the starting structure too where the guess goes far. A few collinear magnetic orders are tried wherever a moment survives, and the relaxation keeps the starting symmetry unless such an order lowers it. All this is at 0 K, for perfectly ordered crystals, without zero-point energy, spin–orbit coupling, a Hubbard U or long-range dispersion forces.", "caveats": ["Holding 4f in the core leaves false steps in formation energy. Beyond La's own error against measurement, our sesquioxides in plain r²SCAN are bound too weakly by 0.4 eV for each Pr, 0.25 for Nd and 0.1 for Sm, and too strongly by up to 0.1 for Tb to Er and 0.2 for Tm.", "The steps are smaller in alloys. The energy above competing phases mostly cancels these steps. A frozen 4f shell overstates the lanthanides' contraction. In our r²SCAN tests against measured cells, insulators' volumes were typically 2% too large with Pr or Nd and 1 to 2% too small with Dy to Tm, against 0.5% too large with Y, La or Lu.", "Our PAW files hold the 4f electrons of Tb in the core, as those of a trivalent ion, so its 4f moments and levels are left out unless a method treats that shell by name."]}, "notes": ["Tb is calculated as trivalent, with its 4f electrons held in the core, so their moment and levels are left out. Its PAW file is pslibrary's, regenerated by Quantum ESPRESSO 7.5's atomic code with an added f projector that was set by agreement with VASP.", "Holding 4f in the core leaves false steps in formation energy. Beyond La's own error against measurement, our sesquioxides in plain r²SCAN are bound too weakly by 0.4 eV for each Pr, 0.25 for Nd and 0.1 for Sm, and too strongly by up to 0.1 for Tb to Er and 0.2 for Tm. Gd's and Lu's, with 4f in the valence, are 0.15 and 0.2 too weak on that scale. The steps are smaller in alloys. The energy above competing phases mostly cancels these steps. A frozen 4f shell overstates the lanthanides' contraction. In our r²SCAN tests against measured cells, insulators' volumes were typically 2% too large with Pr or Nd and 1 to 2% too small with Dy to Tm, against 0.5% too large with Y, La or Lu."], "structure": {"cell": {"a": 12.375}, "sites": [["Tb", "24c", 0.125, 0, 0.25], ["Fe", "16a", 0, 0, 0], ["Fe", "24d", 0.375, 0, 0.25], ["O", "96h", 0.0276, 0.0563, 0.6502]], "relaxed_in": "r²SCAN", "starting_structure": "a measured one from the Crystallography Open Database", "before_relaxation": {"space_group": "Ia-3d", "cell": {"a": 12.435}, "sites": [["Tb", "24c", 0.125, 0, 0.25], ["Fe", "16a", 0, 0, 0], ["Fe", "24d", 0.375, 0, 0.25], ["O", "96h", 0.0271, 0.0562, 0.6495]]}}, "values": {"volume_Å3_per_atom": 11.85, "density_g_per_cm3": 6.64, "band_gap_eV": 1.48, "least_direct_gap_eV": 1.63, "magnetic_order_without_4f_moments": "ferrimagnetic", "net_spin_moment_without_4f_moments_μB_per_formula_unit": 5.0, "largest_atomic_spin_moment_without_4f_moments_μB": 3.83}, "measured": ["Measured at an unlisted temperature: a = 12.435 Å (Izvestiya Akademii Nauk SSSR, Neorganicheskie Materialy 9, 809, 1973; COD 1525935). The relaxed volume is 1.4% smaller. In the measured cell, the relaxed fractional coordinates put every atom within 0.02 Å of its measured place."], "notes_on_the_results": {"notes": ["Relaxed Tb₃Fe₅O₁₂: space group Ia-3d, 80 atoms in the primitive cell, 11.85 Å³ per atom, 6.64 g/cm³", "Neighbours: Tb has 8 O (4 at 2.36 and 4 at 2.44 Å). Fe1 has 6 O at 2.01 Å [FeO₆ octahedron, angles 84 to 96°]. Fe2 has 4 O at 1.86 Å [FeO₄ tetrahedron, angles 99 to 115°]. O has 2 Fe at 1.86 and 2.01 Å (126° apart) and 2 Tb at 2.36 and 2.44 Å. The shortest Tb–Fe distance is 3.09 Å, Fe–Fe 3.46 Å and Tb–Tb 3.79 Å.", "Formation energy: −2.559 eV per atom, from hcp Tb (space group P6_3/mmc), ferromagnetic bcc Fe (space group Im-3m) and O₂ molecules.", "Magnetism: ferrimagnetic, with a net moment of 5.00 μB per formula unit (μ₀M = 0.246 T). Spins are opposed in all of the Fe1–Fe2 pairs at 3.46 Å and in none of the Fe2–Fe2 pairs at 3.79 Å. The moments within atomic spheres, whose radii are about 0.4 of each atom's shortest bond and so grow with it, are Fe1 −3.83, Fe2 3.56, O 0.08 μB. Tb's 4f moment is left out, since its 4f electrons are held in the core.", "This is the lowest state found from 79 collinear starts. On the structure relaxed from parallel spins, rougher runs with fewer k-points give the states these energies in meV per Fe, by the share of pairs that are opposed: this order (all of Fe1–Fe2 at 3.48 Å, none of Fe2–Fe2 at 3.81 Å and none of Fe1–Fe1 at 5.38 Å), −267; 5/6 of Fe1–Fe2 at 3.48 Å, 1/4 of Fe2–Fe2 at 3.81 Å and 1/4 of Fe1–Fe1 at 5.38 Å, −233; 3/4 of Fe1–Fe2 at 3.48 Å, half of Fe2–Fe2 at 3.81 Å and 5/8 of Fe1–Fe1 at 5.38 Å, −218; parallel, 0. With each relaxed and with the full k-points, this state lies 280 meV per Fe below parallel spins. The list leaves out further states, from −216 up.", "Band gap (r²SCAN): 1.48 eV, from the top of the valence bands at Γ in the majority spin to the bottom of the conduction bands at Γ in the other. The least direct gap within one spin is 1.63 eV, at Γ."]}, "run_times": {"this_calculation": ["The learned potential PET-OMat, first guess at the structure, which DFT may not use (80 atoms): 15 s on 4 vCPUs (AMD EPYC).", "Our DFT code, r²SCAN single point, 83 runs: from 9 s (80 atoms, 3×3×3 k-mesh, light settings) to 3.8 min (80 atoms, 3×3×3 k-mesh, spin-polarised, light settings) on 16 vCPUs, summing to 99 min.", "Our DFT code, r²SCAN relaxation, 2 runs (80 atoms, 3×3×3 k-mesh, spin-polarised): 46 s (4 steps) and 48 s (5 steps) on 16 vCPUs.", "Our DFT code, r²SCAN single point with band energies, 3 runs (80 atoms, 4×4×4 k-mesh, spin-polarised): from 31 s (bands at 2 k-points) to 63 s (bands at 8 k-points) on 16 vCPUs, summing to 2.2 min.", "Together these used 28 vCPU-hours."]}}